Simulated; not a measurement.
{"material": "Ta₂Si on β-Ga₂O₃(100)", "family": "contacts to zinc oxide and gallium oxide", "design": {"semiconductor": "beta-Ga2O3", "face": "(100)", "contact": "Ta2Si"}, "name": "Ta₂Si on β-Ga₂O₃(100)", "semiconductor": "beta-Ga2O3", "semiconductor_face": "(100)", "contact": "Ta2Si", "contact_structure": "CuAl₂ type", "contact_space_group": "I4/mcm", "spin": "none, so any magnetic order is left out", "terminating_element": null, "segregated_element": null, "method": "Periodic cells of alternating semiconductor and contact, each with two interfaces and its own orientation of the contact, which takes the strain. The learned potential PET-MAD chose each cell's endings and arrangement. The DFT code then relaxed all but the semiconductor's middle in r²SCAN (PAW, 480 eV). A barrier joins r²SCAN's Fermi level to the bulk's HSE06 band edges through the electrostatic potential in that middle. It and the interface energy are means of the cell's two interfaces. The interface energy is against the bulk semiconductor and the strained contact, whose strain energy is the learned potential's, at the chemical potentials given, which are in the middle of any range that is left free, and against the pure element for any added atoms. That with no reservoir has each cell at the potentials that favour it least, of those that the two crystals allow. A relaxation has settled once its forces are under 0.12 eV/Å and the next step promises under 0.03 eV, or once they are under 0.35 eV/Å and two steps have gained under 0.03 eV.", "check_against_measurements": {"summary": "This method failed its comparison with measurements on such contacts. Against published electron barriers of 28 contacts on ZnO and β-Ga₂O₃, it was 0.57 eV off (root mean square), and 0.28 eV too low on average. The difference between two contacts was 0.75 eV off, which is worse than the 0.25 eV of predicting none, as it makes barriers vary with the metal far more than measured ones do. Compounds and interface energies are unchecked. That comparison came before the search was made to favour stoichiometric faces, and a rerun of most of its cases was still worse than predicting none. The calculated gaps of ZnO and β-Ga₂O₃ are only 2.50 and 4.19 eV, against a measured 3.35 (as quoted in Allen's thesis, University of Canterbury, 2008) and 4.88 (as quoted by Mock et al., Physical Review B 96, 245205, 2017), so hole barriers are probably too low. So these values are this method's, and aren't known to be a real contact's.", "properties": {}}, "notes": ["every interface is clean and at 0 K; the search lets the outer 3 to 4 Å of each crystal mix, which for a reactive metal can take up most or all of the contact, as that may be only 11 Å thick", "the search is short and can miss the lowest arrangement, and the barriers have no image lowering or band bending", "the k-mesh is shifted to leave out the zone's centre, so states at a band's very edge aren't sampled; a negative barrier means that the Fermi level lies in the band, and its size is rough", "in choosing the cells, any more or less O than a stoichiometric face has was priced at whichever end of the semiconductor's range of chemical potentials favours it least"], "caution": "Some of these results are doubtful; see the notes after them.", "electron_barrier_eV": 0.35, "hole_barrier_eV": 3.83, "hse06_band_gap_eV": 4.19, "interface_energy_J_per_m2": -0.42, "interface_energy_with_no_reservoir_J_per_m2": 1.77, "values_are": "means over the cells", "cells_without_a_result": 0, "barrier_standard_error_eV": 0.44, "barrier_standard_error_is": "from the difference between a cell's two interfaces", "chemical_potentials_against_the_elements_eV": {"Ga": -2.61, "O": -1.74, "Ta": -0.46, "Si": -0.92}, "cells": [{"contact_face": "(101)", "contact_strains_percent": [-1.4, -2.9], "area_angstrom2": 70.6, "formula": "Ga71O111Si21Ta46", "electron_barrier_eV": 0.15, "hole_barrier_eV": 4.04, "interface_energy_J_per_m2": 0.87, "rough_electron_barriers_at_the_semiconductors_upper_and_lower_faces_from_the_field_in_its_middle_eV": [-0.16, 0.46], "k_mesh": [4, 2, 1], "largest_force_eV_per_angstrom": 0.04, "relaxation_settled": true, "thickest_mixed_layer_angstrom": 1.5, "contact_atoms": 67, "contact_atoms_over_3.6_angstrom_from_the_semiconductors": 41, "structure_from_the_learned_potential": {"lattice_angstrom": [[-6.077, 0.0, 0.0], [-3.038, -11.616, 0.0], [2.079, 0.501, 42.635]], "species": ["Ta", "Ta", "Ta", "Si", "Si", "Si", "Ta", "Ta", "Ta", "Ta", "Si", "Si", "Ta", "Si", "Ta", "Ta", "Ta", "Ta", "Ga", "Ga", "O", "Ta", "O", "O", "O", "Ga", "O", "Ta", "Ga", "O", "O", "O", "O", "O", "O", "Ga", "Ga", "O", "O", "O", "O", "O", "Ga", "Ga", "Ga", "Ga", "Ga", "Ga", "O", "O", "O", "O", "O", "O", "O", "O", "Ga", "Ga", "Ga", "Ga", "Ga", "Ga", "Ga", "Ga", "O", "O", "O", "O", "O", "O", "O", "O", "O", "O", "O", "O", "O", "O", "O", "O", "Ga", "Ga", "Ga", "Ga", "Ga", "Ga", "Ga", "Ga", "O", "O", "O", "O", "O", "O", "O", "O", "Ga", "Ga", "Ga", "Ga", "Ga", "Ga", "Ga", "Ga", "O", "O", "O", "O", "O", "O", "O", "O", "O", "O", "O", "O", "O", "O", "O", "O", "Ga", "Ga", "Ga", "Ga", "Ga", "Ga", "Ga", "Ga", "O", "O", "O", "O", "O", "O", "O", "O", "Ga", "Ga", "Ga", "Ga", "Ga", "Ga", "Ga", "Ga", "O", "O", "O", "O", "O", "O", "O", "O", "O", "O", "O", "O", "O", "O", "O", "O", "Ga", "Ga", "Ga", "Ga", "Ga", "Ga", "Ga", "Ga", "O", "O", "O", "O", "O", "O", "O", "O", "Ga", "Ga", "Ga", "Ga", "Ga", "Ga", "O", "O", "Ga", "O", "Ga", "O", "O", "O", "O", "O", "O", "Ga", "O", "O", "Ga", "O", "O", "Ta", "Ta", "O", "O", "Ga", "Ta", "Ta", "Ta", "Si", "Si", "Si", "Ta", "Ta", "Ta", "Ta", "Ta", "Ta", "Si", "Si", "Si", "Ta", "Ta", "Ta", "Ta", "Ta", "Ta", "Si", "Si", "Si", "Ta", "Ta", "Ta", "Ta", "Ta", "Ta", "Si", "Si", "Si", "Ta", "Ta", "Ta", "Ta", "Ta", "Ta", "Si", "Si", "Si", "Ta", "Ta", "Ta"], "cartesian_positions_angstrom": [[-5.319, -6.288, -17.919], [-8.337, -10.153, -17.827], [-2.284, -2.401, -17.825], [-4.344, -0.933, -17.489], [-1.366, -4.77, -17.502], [-4.349, -8.675, -17.442], [-5.352, -11.001, -17.211], [-5.294, -3.32, -17.169], [-2.173, -7.176, -17.134], [-0.323, -0.908, -15.911], [-4.285, -7.06, -15.751], [-7.41, -10.974, -15.569], [-3.35, -4.785, -15.553], [-1.305, -3.234, -15.547], [-6.29, -8.566, -15.432], [-6.35, -5.599, -15.288], [-3.26, -1.679, -15.051], [-3.022, -9.111, -14.876], [-4.903, -10.819, -14.614], [-5.223, -3.063, -14.327], [-3.229, -5.434, -13.476], [-4.682, -6.97, -13.3], [-6.32, -5.653, -13.292], [-2.978, -0.197, -13.226], [-6.003, -8.367, -13.32], [-7.703, -10.729, -13.02], [-3.21, -8.368, -13.039], [-1.242, -1.318, -13.013], [-1.722, -4.456, -12.878], [-2.719, -2.741, -12.954], [-6.26, -3.004, -12.682], [-6.057, -0.13, -12.276], [-7.496, -10.035, -11.216], [-4.642, -7.194, -11.176], [-4.584, -9.836, -11.018], [-6.099, -8.653, -10.877], [-3.055, -8.646, -10.975], [-7.614, -7.442, -10.986], [-1.625, -4.321, -10.991], [-4.518, -4.172, -10.944], [-1.526, -1.592, -10.888], [-4.49, -1.63, -10.832], [-3.069, -2.876, -10.75], [-5.941, -2.899, -10.738], [-4.518, -11.462, -10.075], [-7.575, -11.602, -10.044], [-4.582, -5.713, -9.984], [-1.555, -5.903, -9.965], [-6.043, -11.477, -9.047], [-3.015, -11.484, -9.043], [-3.047, -8.694, -9.009], [-6.092, -8.671, -8.959], [-6.103, -5.775, -8.988], [-3.075, -5.826, -8.973], [-3.009, -2.965, -8.846], [-6.078, -2.954, -8.863], [-4.557, -8.687, -7.91], [-7.62, -8.685, -7.903], [-4.541, -2.886, -7.82], [-1.506, -2.884, -7.798], [-6.061, -11.647, -7.07], [-9.104, -11.647, -7.06], [-6.089, -5.891, -7.018], [-3.055, -5.889, -7.013], [-4.544, -1.236, -7.05], [-1.501, -1.237, -7.022], [-7.612, -7.092, -7.009], [-4.571, -7.101, -7.001], [-4.548, -10.256, -6.92], [-7.595, -10.255, -6.921], [-4.564, -4.482, -6.881], [-1.519, -4.486, -6.87], [-3.032, -11.463, -5.076], [-6.074, -11.464, -5.082], [-6.078, -5.66, -5.059], [-3.044, -5.658, -5.058], [-3.038, -8.846, -4.931], [-6.076, -8.846, -4.931], [-6.076, -3.038, -4.931], [-3.038, -3.038, -4.931], [-7.596, -10.055, -4.864], [-4.557, -10.055, -4.864], [-4.557, -4.247, -4.864], [-1.519, -4.247, -4.864], [-6.076, -1.428, -4.054], [-3.038, -1.428, -4.054], [-6.076, -7.236, -4.054], [-3.038, -7.236, -4.054], [-4.557, -1.385, -3.02], [-1.519, -1.385, -3.02], [-4.557, -7.193, -3.02], [-7.596, -7.193, -3.02], [-7.596, -10.19, -2.931], [-4.557, -10.19, -2.931], [-4.557, -4.382, -2.931], [-1.519, -4.382, -2.931], [-6.076, -10.147, -1.897], [-3.038, -10.147, -1.897], [-3.038, -4.339, -1.897], [-6.076, -4.339, -1.897], [-4.557, -1.52, -1.087], [-1.519, -1.52, -1.087], [-4.557, -7.328, -1.087], [-7.596, -7.328, -1.087], [-3.038, -2.729, -1.02], [-6.076, -2.729, -1.02], [-3.038, -8.537, -1.02], [-6.076, -8.537, -1.02], [-3.038, -0.118, -0.913], [-6.076, -0.118, -0.913], [-3.038, -5.926, -0.913], [-6.076, -5.926, -0.913], [-4.557, -1.303, 0.913], [-1.519, -1.303, 0.913], [-4.557, -7.111, 0.913], [-7.596, -7.111, 0.913], [-7.596, -10.308, 1.02], [-4.557, -10.308, 1.02], [-4.557, -4.5, 1.02], [-1.519, -4.5, 1.02], [-6.076, -11.517, 1.087], [-3.038, -11.517, 1.087], [-3.038, -5.709, 1.087], [-6.076, -5.709, 1.087], [-4.557, -2.89, 1.897], [-1.519, -2.89, 1.897], [-4.557, -8.698, 1.897], [-7.596, -8.698, 1.897], [-3.038, -2.847, 2.931], [-6.076, -2.847, 2.931], [-3.038, -8.655, 2.931], [-6.076, -8.655, 2.931], [-3.038, -0.036, 3.02], [-6.076, -0.036, 3.02], [-3.038, -5.844, 3.02], [-6.076, -5.844, 3.02], [-4.557, -11.61, 4.054], [-7.596, -11.61, 4.054], [-1.519, -5.802, 4.054], [-4.557, -5.802, 4.054], [-3.038, -2.982, 4.864], [-6.076, -2.982, 4.864], [-3.038, -8.79, 4.864], [-6.076, -8.79, 4.864], [-1.519, -4.192, 4.931], [-4.557, -4.192, 4.931], [-7.596, -10.0, 4.931], [-4.557, -10.0, 4.931], [-1.516, -1.566, 5.089], [-4.558, -1.564, 5.086], [-7.597, -7.387, 5.07], [-4.558, -7.39, 5.065], [-3.048, -2.741, 6.896], [-6.067, -2.75, 6.904], [-6.072, -8.596, 6.915], [-3.041, -8.585, 6.92], [-6.073, -5.994, 6.987], [-3.056, -5.996, 6.994], [-6.072, -0.154, 7.072], [-3.031, -0.16, 7.082], [-7.598, -7.191, 7.025], [-4.568, -7.208, 7.032], [-1.513, -1.356, 7.065], [-4.554, -1.352, 7.068], [-3.073, -4.356, 7.766], [-6.063, -4.368, 7.786], [-3.037, -10.151, 7.906], [-6.052, -10.156, 7.92], [-1.539, -4.341, 8.78], [-4.559, -4.331, 8.875], [-7.586, -10.125, 8.964], [-7.588, -7.31, 8.987], [-4.54, -10.101, 9.007], [-4.581, -7.307, 9.022], [-1.499, -1.462, 9.066], [-4.56, -1.486, 9.1], [-3.033, -7.406, 9.968], [-6.098, -7.2, 10.036], [-6.078, -1.41, 10.094], [-3.017, -1.426, 10.108], [-1.54, -4.357, 10.622], [-4.555, -4.336, 10.76], [-6.136, -5.542, 10.817], [-2.984, -3.142, 10.908], [-7.567, -10.178, 10.872], [-6.053, -11.382, 10.968], [-4.547, -10.114, 10.958], [-2.98, -8.913, 11.006], [-3.042, -5.839, 11.059], [-6.187, -3.021, 11.099], [-9.093, -11.497, 11.198], [-6.103, -8.707, 11.227], [-4.56, -4.437, 12.661], [-3.349, -6.138, 12.934], [-4.401, -10.071, 12.97], [-7.246, -6.738, 13.049], [-6.06, -3.277, 13.069], [-7.492, -10.133, 13.116], [-5.0, -1.532, 13.128], [-6.411, -8.433, 13.362], [-3.046, -11.49, 13.428], [-4.558, -7.509, 13.574], [-1.573, -1.12, 13.741], [-3.116, -3.918, 14.083], [-7.402, -5.73, 14.879], [-4.335, -9.404, 14.958], [-4.382, -1.727, 15.008], [-2.183, -0.244, 15.147], [-2.187, -8.061, 15.38], [-5.304, -4.242, 15.407], [-7.328, -10.379, 15.372], [-1.241, -2.658, 15.436], [-4.287, -6.563, 15.587], [-0.165, -0.219, 16.853], [-6.237, -7.955, 16.933], [-3.212, -4.093, 16.949], [-2.275, -6.475, 17.256], [-5.329, -10.351, 17.195], [-5.336, -2.625, 17.252], [-3.208, -8.864, 17.636], [-3.205, -1.1, 17.551], [-6.283, -4.999, 17.654], [-7.361, -10.346, 18.867], [-1.291, -2.592, 18.858], [-4.338, -6.479, 18.878], [-5.282, -8.846, 19.226], [-5.275, -1.085, 19.192], [-2.262, -4.966, 19.236], [-4.329, -11.212, 19.543], [-4.334, -3.449, 19.57], [-7.373, -7.337, 19.578], [-3.225, -8.825, 20.849], [-3.219, -1.069, 20.837], [-6.266, -4.947, 20.842], [-5.308, -7.319, 21.198], [-8.342, -11.189, 21.187], [-2.268, -3.438, 21.185], [-6.254, -9.685, 21.545], [-6.256, -1.938, 21.533], [-3.221, -5.814, 21.544], [-4.329, -11.179, 22.815], [-4.323, -3.425, 22.819], [-7.37, -7.304, 22.84], [-8.312, -9.666, 23.159], [-2.248, -1.918, 23.165], [-5.298, -5.793, 23.15], [-4.34, -0.43, 23.527], [-1.303, -4.285, 23.495], [-4.337, -8.17, 23.512]]}, "structure_relaxed_in_r2scan": {"lattice_angstrom": [[-6.077, 0.0, 0.0], [-3.038, -11.616, 0.0], [2.06, 0.647, 42.583]], "species": ["Ta", "Ta", "Ta", "Si", "Si", "Si", "Ta", "Ta", "Ta", "Ta", "Si", "Si", "Ta", "Si", "Ta", "Ta", "Ta", "Ta", "Ga", "Ga", "O", "Ta", "O", "O", "O", "Ga", "O", "Ta", "Ga", "O", "O", "O", "O", "O", "O", "Ga", "Ga", "O", "O", "O", "O", "O", "Ga", "Ga", "Ga", "Ga", "Ga", "Ga", "O", "O", "O", "O", "O", "O", "O", "O", "Ga", "Ga", "Ga", "Ga", "Ga", "Ga", "Ga", "Ga", "O", "O", "O", "O", "O", "O", "O", "O", "O", "O", "O", "O", "O", "O", "O", "O", "Ga", "Ga", "Ga", "Ga", "Ga", "Ga", "Ga", "Ga", "O", "O", "O", "O", "O", "O", "O", "O", "Ga", "Ga", "Ga", "Ga", "Ga", "Ga", "Ga", "Ga", "O", "O", "O", "O", "O", "O", "O", "O", "O", "O", "O", "O", "O", "O", "O", "O", "Ga", "Ga", "Ga", "Ga", "Ga", "Ga", "Ga", "Ga", "O", "O", "O", "O", "O", "O", "O", "O", "Ga", "Ga", "Ga", "Ga", "Ga", "Ga", "Ga", "Ga", "O", "O", "O", "O", "O", "O", "O", "O", "O", "O", "O", "O", "O", "O", "O", "O", "Ga", "Ga", "Ga", "Ga", "Ga", "Ga", "Ga", "Ga", "O", "O", "O", "O", "O", "O", "O", "O", "Ga", "Ga", "Ga", "Ga", "Ga", "Ga", "O", "O", "Ga", "O", "Ga", "O", "O", "O", "O", "O", "O", "Ga", "O", "O", "Ga", "O", "O", "Ta", "Ta", "O", "O", "Ga", "Ta", "Ta", "Ta", "Si", "Si", "Si", "Ta", "Ta", "Ta", "Ta", "Ta", "Ta", "Si", "Si", "Si", "Ta", "Ta", "Ta", "Ta", "Ta", "Ta", "Si", "Si", "Si", "Ta", "Ta", "Ta", "Ta", "Ta", "Ta", "Si", "Si", "Si", "Ta", "Ta", "Ta", "Ta", "Ta", "Ta", "Si", "Si", "Si", "Ta", "Ta", "Ta"], "cartesian_positions_angstrom": [[-5.37, -6.278, -17.844], [-8.379, -10.166, -17.77], [-2.313, -2.4, -17.765], [-4.371, -0.922, -17.407], [-1.392, -4.761, -17.43], [-4.362, -8.673, -17.368], [-5.334, -11.013, -17.144], [-5.297, -3.334, -17.093], [-2.166, -7.157, -17.068], [-0.307, -0.901, -15.741], [-4.29, -7.039, -15.704], [-7.407, -10.925, -15.533], [-3.348, -4.777, -15.461], [-1.342, -3.218, -15.492], [-6.284, -8.555, -15.343], [-6.383, -5.632, -15.226], [-3.283, -1.648, -15.015], [-3.021, -9.073, -14.79], [-4.938, -10.822, -14.53], [-5.24, -3.071, -14.274], [-3.261, -5.429, -13.348], [-4.68, -6.926, -13.302], [-6.327, -5.666, -13.188], [-2.975, -0.198, -13.159], [-6.027, -8.397, -13.241], [-7.78, -10.78, -12.991], [-3.226, -8.355, -12.94], [-1.208, -1.339, -12.987], [-1.72, -4.481, -12.832], [-2.691, -2.744, -12.838], [-6.229, -3.014, -12.623], [-6.128, -0.108, -12.125], [-7.511, -10.023, -11.161], [-4.652, -7.207, -11.107], [-4.595, -9.823, -10.946], [-6.109, -8.642, -10.932], [-3.07, -8.629, -10.975], [-7.623, -7.433, -10.92], [-1.609, -4.318, -10.926], [-4.52, -4.165, -10.854], [-1.516, -1.62, -10.804], [-4.489, -1.63, -10.759], [-3.061, -2.87, -10.758], [-5.947, -2.896, -10.697], [-4.495, -11.47, -10.083], [-7.568, -11.58, -10.028], [-4.588, -5.732, -9.957], [-1.557, -5.895, -9.929], [-6.027, -11.488, -9.018], [-3.007, -11.487, -8.999], [-3.056, -8.687, -8.968], [-6.102, -8.663, -8.942], [-6.106, -5.77, -8.935], [-3.08, -5.825, -8.925], [-3.003, -2.957, -8.81], [-6.071, -2.944, -8.806], [-4.574, -8.686, -7.915], [-7.622, -8.678, -7.904], [-4.528, -2.88, -7.808], [-1.506, -2.877, -7.78], [-6.055, -11.647, -7.076], [-9.098, -11.649, -7.06], [-6.09, -5.898, -7.007], [-3.06, -5.9, -7.002], [-4.536, -1.241, -6.989], [-1.498, -1.24, -6.961], [-7.615, -7.1, -6.952], [-4.578, -7.112, -6.948], [-4.552, -10.255, -6.888], [-7.592, -10.254, -6.89], [-4.56, -4.483, -6.844], [-1.52, -4.487, -6.835], [-3.03, -11.452, -5.039], [-6.073, -11.452, -5.042], [-6.078, -5.65, -5.022], [-3.045, -5.65, -5.02], [-3.038, -8.846, -4.931], [-6.076, -8.846, -4.931], [-6.076, -3.038, -4.931], [-3.038, -3.038, -4.931], [-7.596, -10.055, -4.864], [-4.557, -10.055, -4.864], [-4.557, -4.247, -4.864], [-1.519, -4.247, -4.864], [-6.076, -1.428, -4.054], [-3.038, -1.428, -4.054], [-6.076, -7.236, -4.054], [-3.038, -7.236, -4.054], [-4.557, -1.385, -3.02], [-1.519, -1.385, -3.02], [-4.557, -7.193, -3.02], [-7.596, -7.193, -3.02], [-7.596, -10.19, -2.931], [-4.557, -10.19, -2.931], [-4.557, -4.382, -2.931], [-1.519, -4.382, -2.931], [-6.076, -10.147, -1.897], [-3.038, -10.147, -1.897], [-3.038, -4.339, -1.897], [-6.076, -4.339, -1.897], [-4.557, -1.52, -1.087], [-1.519, -1.52, -1.087], [-4.557, -7.328, -1.087], [-7.596, -7.328, -1.087], [-3.038, -2.729, -1.02], [-6.076, -2.729, -1.02], [-3.038, -8.537, -1.02], [-6.076, -8.537, -1.02], [-3.038, -0.118, -0.913], [-6.076, -0.118, -0.913], [-3.038, -5.926, -0.913], [-6.076, -5.926, -0.913], [-4.557, -1.303, 0.913], [-1.519, -1.303, 0.913], [-4.557, -7.111, 0.913], [-7.596, -7.111, 0.913], [-7.596, -10.308, 1.02], [-4.557, -10.308, 1.02], [-4.557, -4.5, 1.02], [-1.519, -4.5, 1.02], [-6.076, -11.517, 1.087], [-3.038, -11.517, 1.087], [-3.038, -5.709, 1.087], [-6.076, -5.709, 1.087], [-4.557, -2.89, 1.897], [-1.519, -2.89, 1.897], [-4.557, -8.698, 1.897], [-7.596, -8.698, 1.897], [-3.038, -2.847, 2.931], [-6.076, -2.847, 2.931], [-3.038, -8.655, 2.931], [-6.076, -8.655, 2.931], [-3.038, -0.036, 3.02], [-6.076, -0.036, 3.02], [-3.038, -5.844, 3.02], [-6.076, -5.844, 3.02], [-4.557, -11.61, 4.054], [-7.596, -11.61, 4.054], [-1.519, -5.802, 4.054], [-4.557, -5.802, 4.054], [-3.038, -2.982, 4.864], [-6.076, -2.982, 4.864], [-3.038, -8.79, 4.864], [-6.076, -8.79, 4.864], [-1.519, -4.192, 4.931], [-4.557, -4.192, 4.931], [-7.596, -10.0, 4.931], [-4.557, -10.0, 4.931], [-1.513, -1.574, 5.052], [-4.556, -1.573, 5.05], [-7.595, -7.398, 5.034], [-4.557, -7.401, 5.03], [-3.048, -2.738, 6.857], [-6.07, -2.751, 6.867], [-6.074, -8.598, 6.883], [-3.038, -8.587, 6.888], [-6.074, -5.987, 6.917], [-3.056, -5.992, 6.929], [-6.064, -0.136, 7.015], [-3.028, -0.145, 7.018], [-7.596, -7.189, 7.016], [-4.568, -7.205, 7.026], [-1.506, -1.342, 7.058], [-4.551, -1.342, 7.065], [-3.072, -4.359, 7.742], [-6.071, -4.376, 7.77], [-3.026, -10.151, 7.919], [-6.052, -10.163, 7.925], [-1.545, -4.354, 8.738], [-4.56, -4.342, 8.818], [-7.578, -10.133, 8.956], [-7.585, -7.312, 8.943], [-4.538, -10.105, 8.975], [-4.58, -7.302, 8.974], [-1.488, -1.453, 9.005], [-4.553, -1.472, 9.036], [-3.032, -7.4, 9.941], [-6.095, -7.233, 10.02], [-6.069, -1.417, 10.063], [-3.009, -1.435, 10.065], [-1.541, -4.368, 10.606], [-4.561, -4.348, 10.731], [-6.136, -5.558, 10.73], [-2.991, -3.151, 10.807], [-7.559, -10.195, 10.927], [-6.034, -11.399, 10.902], [-4.535, -10.131, 10.98], [-2.985, -8.917, 10.936], [-3.045, -5.832, 11.002], [-6.175, -3.044, 10.986], [-9.09, -11.512, 11.144], [-6.089, -8.719, 11.186], [-4.571, -4.459, 12.603], [-3.31, -6.179, 12.918], [-4.35, -10.097, 12.928], [-7.344, -6.731, 12.973], [-6.063, -3.303, 13.032], [-7.496, -10.131, 12.984], [-5.048, -1.592, 13.077], [-6.473, -8.392, 13.359], [-3.027, -11.523, 13.443], [-4.618, -7.52, 13.526], [-1.624, -1.112, 13.699], [-3.212, -3.962, 14.094], [-7.441, -5.7, 14.866], [-4.364, -9.403, 14.898], [-4.396, -1.748, 14.992], [-2.212, -0.249, 15.111], [-2.216, -8.069, 15.341], [-5.356, -4.256, 15.396], [-7.329, -10.368, 15.317], [-1.27, -2.667, 15.357], [-4.311, -6.552, 15.544], [-0.189, -0.226, 16.837], [-6.257, -7.978, 16.904], [-3.24, -4.113, 16.951], [-2.295, -6.485, 17.23], [-5.371, -10.366, 17.175], [-5.379, -2.632, 17.226], [-3.279, -8.865, 17.587], [-3.262, -1.099, 17.509], [-6.316, -4.99, 17.661], [-7.366, -10.332, 18.861], [-1.298, -2.571, 18.85], [-4.324, -6.466, 18.878], [-5.299, -8.814, 19.203], [-5.297, -1.058, 19.179], [-2.275, -4.927, 19.238], [-4.328, -11.156, 19.516], [-4.338, -3.412, 19.542], [-7.352, -7.272, 19.551], [-3.262, -8.762, 20.854], [-3.276, -1.027, 20.853], [-6.317, -4.89, 20.873], [-5.328, -7.25, 21.197], [-8.379, -11.118, 21.182], [-2.301, -3.368, 21.185], [-6.305, -9.602, 21.498], [-6.314, -1.852, 21.518], [-3.263, -5.731, 21.525], [-4.337, -11.085, 22.843], [-4.323, -3.331, 22.835], [-7.361, -7.227, 22.86], [-8.327, -9.572, 23.155], [-2.263, -1.818, 23.181], [-5.315, -5.694, 23.157], [-4.321, -0.302, 23.507], [-1.303, -4.163, 23.494], [-4.326, -8.059, 23.5]]}}, {"contact_face": "(001)", "contact_strains_percent": [-1.4, -5.8], "area_angstrom2": 35.3, "formula": "Ga30O52Si10Ta25", "electron_barrier_eV": 0.56, "hole_barrier_eV": 3.63, "interface_energy_J_per_m2": -1.71, "rough_electron_barriers_at_the_semiconductors_upper_and_lower_faces_from_the_field_in_its_middle_eV": [-0.26, 1.38], "depth_of_the_deepest_atom_whose_bonding_differs_from_the_bulks_angstrom": 4.0, "k_mesh": [6, 4, 1], "largest_force_eV_per_angstrom": 0.098, "relaxation_settled": true, "thickest_mixed_layer_angstrom": 0.6, "contact_atoms": 35, "contact_atoms_over_3.6_angstrom_from_the_semiconductors": 22, "structure_from_the_learned_potential": {"lattice_angstrom": [[0.0, 5.808, 0.0], [-6.077, 0.0, 0.0], [2.744, 1.445, 40.722]], "species": ["Ta", "Ta", "Ta", "Ta", "Si", "Si", "Ta", "Ta", "Ta", "Ta", "O", "O", "Ta", "O", "O", "O", "O", "Ga", "O", "O", "Ga", "Ga", "Ga", "O", "O", "O", "O", "Ga", "Ga", "Ga", "Ga", "O", "O", "O", "O", "O", "O", "O", "O", "Ga", "Ga", "Ga", "Ga", "O", "O", "O", "O", "Ga", "Ga", "Ga", "Ga", "O", "O", "O", "O", "O", "O", "O", "O", "Ga", "Ga", "Ga", "Ga", "O", "O", "O", "O", "Ga", "Ga", "Ga", "Ga", "O", "O", "O", "O", "O", "O", "O", "O", "Ga", "Ga", "Ga", "Ga", "O", "O", "O", "O", "Ga", "Ga", "O", "O", "O", "O", "Ta", "Ta", "Ta", "Ta", "Si", "Si", "Ta", "Ta", "Ta", "Ta", "Si", "Si", "Ta", "Ta", "Ta", "Ta", "Si", "Si", "Ta", "Ta", "Ta", "Ta", "Si", "Si"], "cartesian_positions_angstrom": [[-5.173, 2.418, -17.508], [-0.137, 5.265, -17.504], [-2.206, 3.489, -17.481], [-3.238, 0.499, -17.471], [-1.188, 1.502, -16.29], [-4.185, 4.292, -15.995], [-5.171, 0.648, -15.12], [-2.055, 5.435, -14.91], [-0.246, 3.347, -14.871], [-3.032, 2.414, -14.71], [-0.282, 5.375, -13.771], [-3.571, 0.464, -13.616], [-4.482, 4.485, -13.068], [-5.899, 3.054, -12.916], [-3.155, 3.108, -12.819], [-4.626, 4.557, -11.135], [-1.493, 1.462, -11.019], [-0.083, 2.791, -10.9], [-1.532, 4.092, -10.924], [-4.548, 1.743, -10.911], [-2.912, 2.726, -10.823], [-1.511, 5.693, -10.031], [-4.568, 0.184, -9.927], [-3.025, 0.037, -8.992], [-0.018, 0.038, -8.972], [-6.07, 2.905, -8.936], [-3.038, 2.899, -8.909], [-1.506, 2.916, -7.865], [-4.563, 2.931, -7.864], [-3.034, 5.737, -7.031], [-0.004, 5.737, -7.024], [-1.518, 4.524, -6.987], [-4.556, 4.532, -6.983], [-4.557, 1.338, -6.898], [-1.518, 1.338, -6.883], [-3.038, 0.153, -5.058], [0.001, 0.153, -5.055], [-3.038, 2.77, -4.931], [0.0, 2.77, -4.931], [-1.519, 1.561, -4.864], [-4.557, 1.561, -4.864], [-3.038, 4.38, -4.054], [0.0, 4.38, -4.054], [-1.519, 4.423, -3.02], [-4.557, 4.423, -3.02], [-1.519, 1.426, -2.931], [-4.557, 1.426, -2.931], [0.0, 1.469, -1.897], [-3.038, 1.469, -1.897], [-1.519, 4.288, -1.087], [-4.557, 4.288, -1.087], [0.0, 3.079, -1.02], [-3.038, 3.079, -1.02], [0.0, 5.69, -0.913], [-3.038, 5.69, -0.913], [-1.519, 4.504, 0.913], [-4.557, 4.504, 0.913], [-1.519, 1.308, 1.02], [-4.557, 1.308, 1.02], [0.0, 0.099, 1.087], [-3.038, 0.099, 1.087], [-1.519, 2.918, 1.897], [-4.557, 2.918, 1.897], [0.0, 2.961, 2.931], [-3.038, 2.961, 2.931], [0.0, 5.772, 3.02], [-3.038, 5.772, 3.02], [-4.557, 0.006, 4.054], [-1.519, 0.006, 4.054], [0.0, 2.826, 4.864], [-3.038, 2.826, 4.864], [-4.557, 1.616, 4.931], [-1.519, 1.616, 4.931], [-4.544, 4.244, 5.083], [-1.516, 4.249, 5.107], [-5.997, 2.964, 6.886], [-3.034, 3.103, 6.955], [-3.103, 5.785, 6.995], [-0.046, 5.644, 7.074], [-1.65, 4.574, 7.03], [-4.649, 4.39, 7.033], [-5.767, 1.411, 7.927], [-2.752, 1.569, 7.95], [-1.17, 1.886, 8.988], [-4.222, 1.147, 9.049], [-4.99, 4.097, 9.049], [-1.976, 4.659, 9.061], [-0.626, 3.596, 9.723], [-3.678, 5.208, 9.728], [-0.507, 3.785, 11.557], [-3.545, 4.982, 11.56], [-5.29, 0.87, 11.763], [-2.251, 2.079, 11.762], [-0.442, 1.949, 12.892], [-3.48, 0.999, 12.896], [-2.45, 3.867, 12.913], [-5.491, 4.892, 12.917], [-4.49, 2.932, 14.193], [-1.454, 5.826, 14.197], [-0.458, 3.84, 15.463], [-3.497, 4.913, 15.466], [-5.493, 0.948, 15.476], [-2.461, 2.002, 15.479], [-1.454, 5.826, 16.778], [-4.493, 2.931, 16.785], [-3.507, 0.929, 18.068], [-2.436, 3.837, 18.067], [-0.47, 2.012, 18.067], [-5.482, 4.922, 18.068], [-4.492, 2.926, 19.342], [-1.457, 5.831, 19.354], [-0.463, 3.831, 20.631], [-5.474, 0.938, 20.633], [-3.513, 4.911, 20.637], [-2.447, 2.022, 20.638], [-1.454, 5.826, 21.891], [-4.504, 2.924, 21.947]]}, "structure_relaxed_in_r2scan": {"lattice_angstrom": [[0.0, 5.808, 0.0], [-6.077, 0.0, 0.0], [2.37, 1.387, 40.921]], "species": ["Ta", "Ta", "Ta", "Ta", "Si", "Si", "Ta", "Ta", "Ta", "Ta", "O", "O", "Ta", "O", "O", "O", "O", "Ga", "O", "O", "Ga", "Ga", "Ga", "O", "O", "O", "O", "Ga", "Ga", "Ga", "Ga", "O", "O", "O", "O", "O", "O", "O", "O", "Ga", "Ga", "Ga", "Ga", "O", "O", "O", "O", "Ga", "Ga", "Ga", "Ga", "O", "O", "O", "O", "O", "O", "O", "O", "Ga", "Ga", "Ga", "Ga", "O", "O", "O", "O", "Ga", "Ga", "Ga", "Ga", "O", "O", "O", "O", "O", "O", "O", "O", "Ga", "Ga", "Ga", "Ga", "O", "O", "O", "O", "Ga", "Ga", "O", "O", "O", "O", "Ta", "Ta", "Ta", "Ta", "Si", "Si", "Ta", "Ta", "Ta", "Ta", "Si", "Si", "Ta", "Ta", "Ta", "Ta", "Si", "Si", "Ta", "Ta", "Ta", "Ta", "Si", "Si"], "cartesian_positions_angstrom": [[-5.159, 2.518, -17.493], [-0.133, 5.286, -17.485], [-2.247, 3.529, -17.468], [-3.279, 0.538, -17.461], [-1.185, 1.545, -16.314], [-4.198, 4.361, -15.943], [-5.209, 0.707, -15.045], [-2.049, 5.491, -14.904], [-0.268, 3.399, -14.831], [-3.016, 2.436, -14.676], [-0.258, 5.383, -13.738], [-3.554, 0.487, -13.602], [-4.433, 4.453, -13.116], [-5.914, 3.062, -12.867], [-3.152, 3.063, -12.766], [-4.595, 4.481, -11.095], [-1.504, 1.504, -10.955], [-0.072, 2.833, -10.916], [-1.542, 4.121, -10.867], [-4.558, 1.734, -10.849], [-2.943, 2.767, -10.808], [-1.518, 5.731, -10.004], [-4.57, 0.138, -9.949], [-3.039, 0.032, -8.954], [-0.011, 0.027, -8.943], [-6.073, 2.918, -8.903], [-3.043, 2.91, -8.87], [-1.508, 2.929, -7.86], [-4.57, 2.933, -7.856], [-3.039, 5.735, -7.029], [-0.004, 5.735, -7.023], [-1.521, 4.526, -6.936], [-4.559, 4.527, -6.931], [-4.561, 1.338, -6.862], [-1.518, 1.34, -6.858], [-3.039, 0.164, -5.02], [-0.001, 0.164, -5.017], [-3.038, 2.77, -4.931], [0.0, 2.77, -4.931], [-1.519, 1.561, -4.864], [-4.557, 1.561, -4.864], [-3.038, 4.38, -4.054], [0.0, 4.38, -4.054], [-1.519, 4.423, -3.02], [-4.557, 4.423, -3.02], [-1.519, 1.426, -2.931], [-4.557, 1.426, -2.931], [0.0, 1.469, -1.897], [-3.038, 1.469, -1.897], [-1.519, 4.288, -1.087], [-4.557, 4.288, -1.087], [0.0, 3.079, -1.02], [-3.038, 3.079, -1.02], [0.0, 5.69, -0.913], [-3.038, 5.69, -0.913], [-1.519, 4.504, 0.913], [-4.557, 4.504, 0.913], [-1.519, 1.308, 1.02], [-4.557, 1.308, 1.02], [0.0, 0.099, 1.087], [-3.038, 0.099, 1.087], [-1.519, 2.918, 1.897], [-4.557, 2.918, 1.897], [0.0, 2.961, 2.931], [-3.038, 2.961, 2.931], [0.0, 5.772, 3.02], [-3.038, 5.772, 3.02], [-4.557, 0.006, 4.054], [-1.519, 0.006, 4.054], [0.0, 2.826, 4.864], [-3.038, 2.826, 4.864], [-4.557, 1.616, 4.931], [-1.519, 1.616, 4.931], [-4.525, 4.236, 5.049], [-1.493, 4.238, 5.067], [-5.971, 2.974, 6.858], [-2.998, 3.095, 6.897], [-3.029, 5.779, 6.955], [0.013, 5.661, 6.983], [-1.579, 4.56, 7.023], [-4.594, 4.402, 7.026], [-5.728, 1.396, 7.903], [-2.707, 1.574, 7.921], [-1.125, 1.875, 8.947], [-4.178, 1.142, 8.994], [-4.874, 4.134, 8.974], [-1.853, 4.614, 8.981], [-0.507, 3.582, 9.707], [-3.553, 5.208, 9.702], [-0.183, 3.57, 11.476], [-3.222, 5.231, 11.466], [-5.564, 0.733, 11.859], [-2.51, 2.239, 11.848], [-0.746, 1.985, 12.946], [-3.815, 1.081, 12.915], [-2.977, 3.916, 12.99], [-5.928, 4.854, 13.013], [-4.861, 2.904, 14.324], [-1.825, 5.855, 14.208], [-0.841, 3.896, 15.561], [-3.83, 4.949, 15.555], [-5.899, 0.914, 15.583], [-2.77, 1.971, 15.579], [-1.825, 5.821, 16.958], [-4.851, 2.938, 16.797], [-3.903, 0.987, 18.185], [-2.851, 3.802, 18.199], [-0.769, 2.026, 18.185], [-5.831, 4.861, 18.191], [-4.854, 2.915, 19.544], [-1.822, 5.833, 19.471], [-0.806, 3.852, 20.8], [-5.854, 0.948, 20.813], [-3.861, 4.885, 20.799], [-2.828, 2.002, 20.824], [-1.831, 5.822, 22.039], [-4.88, 2.919, 22.168]]}}], "notes_on_the_results": {"notes": ["in cells 1 and 2 one or more of the contact's atoms have at least four O neighbours, as in their oxide, which the mixed layer's thickness can miss; the barrier is that of this reacted interface", "in cell 2 the two interfaces together hold much more O than the semiconductor's formula gives, as the search could add and remove atoms; a real contact with less O to draw on could have another barrier", "at electron barriers under 0.31 eV the Fermi level is inside r²SCAN's own conduction band, whose electrons may hold the barrier up", "in 1 of its 2 cells the two crystals have mixed, so the interface isn't abrupt: the barrier there is that of the mixed layer found, and not of the contact's own crystal and face, and the interface energy includes the heat of that reaction, as far as this thin cell and short search let it go", "the search could add or remove atoms at the chemical potentials given, as if from a reservoir, and the interface energy includes what that gained; had the two crystals been their only source, with pure elements left over, the same cells would give 1.77 J/m², or less if those elements reacted in turn", "the valence edge is the highest level on the k-mesh, without spin–orbit coupling, so the gap and the hole barrier may be a little over this method's converged values"]}, "run_times": ["structure search with the learned potential PET-MAD, 3 runs (117 to 249 atoms): 689 to 1,349 s each on 16 vCPUs (AMD EPYC).", "r²SCAN relaxation, 2 runs (117 to 249 atoms): 319 to 688 s each on 16 vCPUs (AMD EPYC).", "r²SCAN single point (249 atoms): 829 s on 16 vCPUs (AMD EPYC).", "r²SCAN single point (117 atoms): 277 s on 16 vCPUs (Intel Xeon)."]}